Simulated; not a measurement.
{"formula": "Y2SbTe", "space_group": "R3m", "property": "orbital make-up of the electronic states", "method": {"name": "r²SCAN+rVV10, with Löwdin's projections of the states", "program": "our DFT code", "known_error": "In our tests on 61 crystals, our DFT code and VASP agreed within 0.05 eV on a centre and 1 point on a share nine times in ten, but another choice of orbitals often changes a share by 10 to 60% of itself, and typically moves a centre by 0.1 eV, or by 0.3 for an early metal's d and 0.7 for a metal's p."}, "notes": ["Our DFT code projects the states on free atoms' orbitals, made orthogonal by Löwdin's method, and our own script averages over energy, so counts and shares are approximate.", "A shell's centre is the mean energy of the middle 80% of its filled states, over all its element's atoms, and its marks are the means around their 10% and 90% points. Its count includes its share of the bonds, so a formally empty shell has one too.", "Energies are from the Fermi level, and states are counted down to −17 eV. A shell may have gaps between its marks, so its centre is a mean and needn't be a level. Weight in a distant band can pull a mark far out, and the centre too.", "Densities of states are of both spins, and are converged to about 5%, except beside narrow peaks and in dips. Those at the Fermi level are averaged over about 0.1 eV, so beside a steep edge they take in its tail.", "The rest of the states lies in shells that aren't named, such as most elements' outer s, or in no orbital, as between the atoms. Most metals' empty p shells aren't projected on, so their neighbours' counts and shares take in part of that weight.", "The d shell of Y is wide enough to take in part of the neighbours' states, so its weight in the filled states and at the Fermi level can be too high.", "These states are calculated without spin–orbit coupling, which would split Sb 5p and Te 5p."], "structure": {"cell": {"a": 4.271, "c": 22.541}, "sites": [["Y", "3a", 0, 0, 0], ["Y", "3a", 0, 0, 0.1787], ["Sb", "3a", 0, 0, 0.5877], ["Te", "3a", 0, 0, 0.7573]], "relaxed_in": "r²SCAN+rVV10", "starting_structure": "a calculated one from the Alexandria database"}, "values": {"filled_shells": {"Y 4d": {"electrons_per_atom": 2.1, "centre_eV": null, "lower_mark_eV": null, "upper_mark_eV": -0.2}, "Sb 5s": {"electrons_per_atom": 1.5, "centre_eV": -9.77, "lower_mark_eV": -10.2, "upper_mark_eV": -8.9}, "Sb 5p": {"electrons_per_atom": 3.9, "centre_eV": -2.86, "lower_mark_eV": -4.4, "upper_mark_eV": -1.9}, "Te 5s": {"electrons_per_atom": 1.7, "centre_eV": -12.22, "lower_mark_eV": -12.5, "upper_mark_eV": -11.6}, "Te 5p": {"electrons_per_atom": 4.6, "centre_eV": -3.87, "lower_mark_eV": -5.0, "upper_mark_eV": -2.5}}, "states_at_the_fermi_level_per_eV_per_atom": 0.66, "mean_states_per_eV_per_atom_in_ranges_from_the_fermi_level": {"−1.5 to 0 eV": 0.18, "−0.3 to 0 eV": 0.54, "0 to 0.3 eV": 0.58, "0 to 1.5 eV": 0.59}, "shares_at_the_fermi_level_percent": {"Y 4d": 87, "Sb 5p": 2, "Te 5p": 2, "the rest": 8}, "states_at_the_fermi_level_per_eV_per_atom_of_its_element": {"Y 4d": 1.15, "Sb 5s": 0.005, "Sb 5p": 0.065, "Te 5s": 0.004, "Te 5p": 0.054}}, "ground_state": {"method": "r²SCAN+rVV10", "program": "our DFT code", "energy_above_hull_meV_per_atom": 64, "magnetic_order": "none"}, "notes_on_the_results": {"notes": ["Part of Y 4d lies far down, among the s bands, which pull its lower mark down to −8.1 eV, and can pull its centre too, which comes out at −2.88 eV, so neither is given as a value.", "Within 1.5 eV of the Fermi level the density of states, per eV and atom and averaged over about 0.1 eV, is highest (1.11) at +1.25 eV. Unaveraged, it is under 0.002, as in a gap or a very light band, from about −1.16 to −0.86 eV.", "The remaining notes are on the crystal's structure and ground state.", "The crystal lies 64 meV per atom above another structure of this formula, one built by analogy with a form of Tm₂SbTe, in space group R-3m."]}, "run_times": {"this_property": ["Our DFT code, r²SCAN+rVV10 single point with density of states (4 atoms, 10×10×10 k-mesh, 18×18×18 k-mesh for the density of states): 45 s on 16 vCPUs (Intel Xeon)."]}}